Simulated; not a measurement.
{"formula": "BaSc2P2", "space_group": "P-3m1", "property": "magnetic ground state among collinear orders", "method": {"name": "r²SCAN+rVV10", "program": "dft", "known_error": "On metals with no moment on V to Ni or in an f shell in our tests, it told rightly whether a magnet has a net moment or is an antiferromagnet in 4 of 7, gave moments to 7 of 18 that have no magnetic order, and made weak magnets' moments several times too large. Its competing phases and elements may have used any of our builds. Put on one zero, their energies agreed within 0.13 meV per atom in nine of ten, but about one magnetic run in fifty ended in another state."}, "notes": ["The moments are spins alone, and a site's is that within a sphere whose radius is about 0.4 of its atom's shortest bond."], "caution": "Some of these results are doubtful; see the notes after them.", "structure": {"cell": {"a": 4.348, "c": 7.862}, "sites": [["Ba", "1a", 0, 0, 0], ["Sc", "2d", "1/3", "2/3", 0.3752], ["P", "2d", "1/3", "2/3", 0.721]], "relaxed_in": "r²SCAN+rVV10", "starting_structure": "a calculated one from the Open Quantum Materials Database"}, "values": {"magnetic_order": "antiferromagnetic", "kind_of_order_is_decided_in_this_method": true, "net_moment_μB_per_formula_unit": 0.0, "site_moments_μB": {"Sc": [0.21, -0.21]}, "list_of_orders": [{"order": "the ground state's order (spins opposed in 1/3 of the Sc–Sc pairs at 3.19 Å)", "energy_meV_per_magnetic_atom": -0.6}, {"order": "parallel spins (0.1 μB on Sc)", "energy_meV_per_magnetic_atom": 0}, {"order": "no moments", "energy_meV_per_magnetic_atom": 1.9}]}, "ground_state": {"method": "r²SCAN+rVV10", "program": "dft", "energy_above_hull_meV_per_atom": 97}, "notes_on_the_results": {"notes": ["By their coarse meshes of k-points, the list's energies can be several meV off.", "Spins are opposed in 1/3 of the Sc–Sc pairs at 3.19 Å and in 2/3 at 4.35 Å. The spins form alternating (012) layers, 2.7 Å apart. DFT often gives a metal weak moments that the real one lacks, so this one's may not be real.", "This is the lowest state found from nine collinear starts. The list's distances and energies, per Sc, are from rougher runs with fewer k-points, on the structure relaxed from parallel spins. With the two compared states relaxed and with the full k-points, this state lies 10.7 meV per Sc below parallel spins.", "In its magnetic order, a distortion strains the crystal by up to 1.5% and shifts atoms by up to 0.06 Å, which is averaged out in the structure that is given."]}}